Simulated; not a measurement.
{"formula": "NiAlSi", "space_group": "Pnma", "property": "plasma frequency and Fermi velocity", "method": {"name": "r²SCAN", "program": "The DFT code and BoltzTraP2 26.3.1", "known_error": "In our tests on 28 metals, its plasma frequencies missed the measured ones by 13% in the median and were mostly too high, most of all in the magnets Fe and FeSn, at 1.7 and 2.6 times the measured."}, "notes": ["BoltzTraP2 interpolated the bands from 3780 irreducible k-points. The sums over the Fermi surface are at 300 K, without spin–orbit coupling. The plasma frequency is Drude's, unscreened. All electrons are taken to have one mean free path λ, which isn't calculated. Correlations that make electrons heavier are left out."], "values": {"plasma_frequency_eV": 6.35, "rms_fermi_velocity_1e5_m_per_s": 8.31, "resistivity_times_mean_free_path_1e-16_ohm_m2": 10.7, "lowest_plasma_frequency_eV": 5.53, "highest_plasma_frequency_eV": 7.12, "resistivity_times_mean_free_path_along_best_axis_1e-16_ohm_m2": 8.84, "resistivity_times_mean_free_path_along_worst_axis_1e-16_ohm_m2": 13.3}, "structure": {"cell": {"a": 7.802, "b": 3.871, "c": 5.466}, "sites": [["Ni", "4c", 0.1216, 0.25, 0.2337], ["Al", "4c", 0.3743, 0.25, 0.9931], ["Si", "4c", 0.3706, 0.25, 0.4912]], "relaxed_in": "r²SCAN", "starting_structure": "a calculated one from the Alexandria database"}, "ground_state": {"method": "r²SCAN", "program": "dft", "energy_above_hull_meV_per_atom": 29, "magnetic_order": "none"}, "notes_on_the_results": {"notes": ["The plasma frequency is 7.12 eV along b, 6.30 along a and 5.53 along c, with a root mean square of 6.35. On their own k-mesh, these sums have 0.31 states per eV and atom at the Fermi level.", "The resistivity times λ is 8.84 × 10⁻¹⁶ Ω m² along b, 10.9 along a and 13.3 along c, with a harmonic mean of 10.7.", "The remaining notes are on the crystal's structure and ground state.", "The crystal lies 29 meV per atom above another structure of this formula, one from Alexandria in space group F-43m."]}, "run_times": {"this_property": ["r²SCAN single point with band energies, 12 runs (12 atoms, 280 k-points): from 6 s (bands at 90 k-points) to 28 s (bands at 1,260 k-points) on 16 vCPUs, summing to 2.6 min.", "BoltzTraP2, band interpolation and Boltzmann transport, 4 runs (12 atoms, 7 bands): from 10 s (90 irreducible k-points) to 21 s (1,404 irreducible k-points) on 4 vCPUs (AMD EPYC), summing to 53 s.", "BoltzTraP2, band interpolation and Boltzmann transport (12 atoms, 7 bands, 3,780 irreducible k-points): 74 s on 32 vCPUs (AMD EPYC).", "Together these used 84 vCPU-minutes."]}}